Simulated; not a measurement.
{"formula": "Ag2Zn2Ga7", "space_group": "C2/c", "property": "orbital make-up of the electronic states", "method": {"name": "r²SCAN, with Löwdin's projections of the states", "program": "our DFT code", "known_error": "In our tests on 61 crystals, our DFT code and VASP agreed within 0.05 eV on a centre and 1 point on a share nine times in ten, but another choice of orbitals often changes a share by 10 to 60% of itself, and typically moves a centre by 0.1 eV, or by 0.3 for an early metal's d and 0.7 for a metal's p."}, "notes": ["Our DFT code projects the states on free atoms' orbitals, made orthogonal by Löwdin's method, and our own script averages over energy, so counts and shares are approximate.", "A shell's centre is the mean energy of the middle 80% of its filled states, over all its element's atoms, and its marks are the means around their 10% and 90% points. Its count includes its share of the bonds, so a formally empty shell has one too.", "In our tests against measurement (in arXiv:1505.05245 and arXiv:2007.11150), r²SCAN put the d states of Zn and Cd 1.6 to 3.2 eV too high.", "Energies are from the Fermi level, and states are counted down to −12 eV, or −17 for Zn 3d, Ga 4s and Ga 4p. A shell may have gaps between its marks, so its centre is a mean and needn't be a level. Weight in a distant band can pull a mark far out, and the centre too.", "Densities of states are of both spins, and are converged to about 5%, except beside narrow peaks and in dips. Those at the Fermi level are averaged over about 0.1 eV, so beside a steep edge they take in its tail.", "The rest of the states lies in shells that aren't named, such as most elements' outer s, or in no orbital, as between the atoms. Most metals' empty p shells aren't projected on, so their neighbours' counts and shares take in part of that weight."], "caution": "The crystal's structure or ground state is in some doubt; see the notes after the results.", "values": {"filled_shells": {"Ag 4d": {"electrons_per_atom": 9.8, "centre_eV": -5.28, "lower_mark_eV": -6.5, "upper_mark_eV": -4.2}, "Zn 3d": {"electrons_per_atom": 9.9, "centre_eV": -7.83, "lower_mark_eV": -8.2, "upper_mark_eV": -7.3}, "Ga 4s": {"electrons_per_atom": 1.2, "centre_eV": -6.28, "lower_mark_eV": -9.8, "upper_mark_eV": -1.8}, "Ga 4p": {"electrons_per_atom": 2.2, "centre_eV": -3.63, "lower_mark_eV": -8.4, "upper_mark_eV": -0.6}}, "states_at_the_fermi_level_per_eV_per_atom": 0.29, "mean_states_per_eV_per_atom_in_ranges_from_the_fermi_level": {"−1.5 to 0 eV": 0.34, "−0.3 to 0 eV": 0.31, "0 to 0.3 eV": 0.28, "0 to 1.5 eV": 0.31}, "shares_at_the_fermi_level_percent": {"Ga 4p": 70, "Ga 4s": 14, "Ag 4d": 3, "Zn 3d": 1, "the rest": 12}, "states_at_the_fermi_level_per_eV_per_atom_of_its_element": {"Ag 4d": 0.055, "Zn 3d": 0.012, "Ga 4s": 0.064, "Ga 4p": 0.32}}, "structure": {"cell": {"a": 6.633, "b": 11.451, "c": 10.812, "beta": 103.9}, "sites": [["Ag", "8f", 0.1285, 0.1756, 0.1662], ["Zn", "8f", 0.1093, 0.3403, 0.9814], ["Ga", "4e", 0, 0.572, 0.25], ["Ga", "8f", -0.0152, 0.1247, 0.624], ["Ga", "8f", 0.1276, 0.3654, 0.3609], ["Ga", "8f", 0.2588, 0.4387, 0.5978]], "relaxed_in": "r²SCAN", "starting_structure": "a calculated one from the Alexandria database"}, "ground_state": {"method": "r²SCAN", "program": "our DFT code", "energy_above_hull_meV_per_atom": 90, "magnetic_order": "none"}, "notes_on_the_results": {"notes": ["Within 1.5 eV of the Fermi level the density of states, per eV and atom and averaged over about 0.1 eV, is highest (0.37) at −1.30 eV. Within 1.5 eV of the Fermi level it is lowest (0.27) at +0.35 eV.", "The remaining notes are on the crystal's structure and ground state.", "The crystal's relaxation moved far from the starting structure."]}, "run_times": {"this_property": ["Our DFT code, r²SCAN single point with density of states (22 atoms, 196 k-points, 1,008-point k-mesh for the density of states): 3.2 min on 16 vCPUs (Intel Xeon)."]}}